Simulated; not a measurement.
{"formula": "Am(BF4)3", "space_group": "P6_3/m", "property": "magnetic ground state among collinear orders", "method": {"name": "r²SCAN", "program": "dft", "known_error": "On compounds of Ce, Yb and the actinides in our tests, it told rightly whether a magnet has a net moment or is an antiferromagnet in 29 of 41, and gave moments to 30 of 43 that have no magnetic order."}, "notes": ["The moments are spins alone, and a site's is that within a sphere whose radius is about 0.4 of its atom's shortest bond.", "The values with spin–orbit coupling rest on a further run, with no atom moved and the spins started along c. All the others leave it out.", "Nearly all the compounds of Am from which the hull is built are copies of like elements' compounds, so a missing competing phase is likelier than usual.", "A partly filled 5f shell has several states in r²SCAN, and a calculation can end in one that is up to 0.1 eV per atom above the lowest, with another gap and another ranking of the magnetic orders. In our tests against measurement, r²SCAN bound trivalent americium too weakly, by about 0.8 eV for each Am atom, and tetravalent by 0.4. So it can make americium divalent where it really isn't.", "The moments on americium are the spins alone, without the orbital moment. In trivalent americium, the usual kind, the orbital moment cancels the spin, so americium may really have no moment.", "r²SCAN puts the filled 5f levels of americium too high and the empty ones too low, so the real gap may be much wider than r²SCAN's, as it was by 1.5 to 2 eV in our tests of three dioxides.", "The ground state's two gaps alone don't show whether spin–orbit coupling has inverted the bands.", "With spin–orbit coupling a gap in r²SCAN is usually too narrow, unless the bands are inverted, so it needn't be nearer the real one than the gap without."], "caution": "Some of these results are doubtful; see the notes after them.", "values": {"magnetic_order": "ferromagnetic", "kind_of_order_is_decided_in_this_method": false, "net_moment_μB_per_formula_unit": 6.0, "magnetisation_T": 0.34, "site_moments_μB": {"Am": 5.52}, "with_spin_orbit": {"sizes_of_spin_moments_μB": {"Am": 5.35}, "net_spin_moment_μB_per_formula_unit": 5.83}, "without_it_on_the_same_k_points": {"sizes_of_spin_moments_μB": {"Am": 5.52}, "net_spin_moment_μB_per_formula_unit": 6.0}, "list_of_orders_from_another_structure_or_filling": [{"order": "spins opposed in none of the Am–Am pairs at 5.78 Å and 1/3 at 5.95 Å", "energy_meV_per_magnetic_atom": -126}, {"order": "spins opposed in none of the Am–Am pairs at 5.78 Å and 2/3 at 5.95 Å", "energy_meV_per_magnetic_atom": -126}, {"order": "spins opposed in all of the Am–Am pairs at 5.78 Å and half at 5.95 Å", "energy_meV_per_magnetic_atom": -74}, {"order": "parallel spins", "energy_meV_per_magnetic_atom": 0}]}, "structure": {"cell": {"a": 8.999, "c": 5.812}, "sites": [["Am", "2c", "1/3", "2/3", 0.25], ["B", "6h", 0.384, 0.0929, 0.25], ["F", "6h", 0.0264, 0.472, 0.25], ["F", "6h", 0.2136, 0.0145, 0.25], ["F", "12i", 0.2006, 0.7427, 0.5535]], "relaxed_in": "r²SCAN", "starting_structure": "a guess, made by putting other elements into another crystal's structure, with its cell estimated from like compounds, by learned potentials and a fit to DFT's volumes"}, "ground_state": {"method": "r²SCAN", "program": "dft", "energy_above_hull_meV_per_atom": 0}, "notes_on_the_results": {"notes": ["By their coarse meshes of k-points, the list's energies can be several meV off.", "The magnetic order is undecided, since the lowest states are too close to rank with confidence. One of them has opposed spins and no net moment, and the values are for another.", "This is the lowest state found from five collinear starts. The list's distances and energies, per Am, are from rougher runs with fewer k-points, on the structure to which parallel spins first relaxed. With the two compared states relaxed and with the full k-points, the best other state lies within 0.1 meV per Am of it. The list leaves out further states, from +0.2 up.", "Parallel spins gain 140 meV per Am by a distortion that changes the crystal's symmetry, to which an opposed order led, and the comparison allows for that. Much of that gain may come from another filling of the f orbitals, and not from the atoms' moves.", "A distortion to a lower symmetry strains the crystal by up to 0.4% and shifts atoms by up to 0.03 Å, which is averaged out in the structure that is given. Before that averaging, Am has 9 F at 2.40 to 2.44 Å.", "The list is from before parallel spins gained 140 meV per Am, so its differences hold much of that gain, and aren't couplings of the spins."]}}